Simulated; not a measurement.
{"formula": "Cs2VBr4F2", "space_group": "C2/m", "property": "a calculation that gave no result", "of": {"calculation": "magnetocrystalline anisotropy", "settings": {"functional": "r2SCAN", "self-consistent": false}}, "method": {"name": "magnetocrystalline anisotropy, for the crystal as relaxed in r²SCAN+U+rVV10 (U = 1 eV on V)", "program": "dft"}, "notes": ["The remaining notes are on the crystal's structure and ground state.", "In our tests on five chlorides and bromides, the gap in r²SCAN with a U was up to 1.5 eV too narrow. We have tested no fluoride, whose gap may be several eV too narrow.", "r²SCAN+U+rVV10 can choose the wrong magnetic order, or give one to a crystal that really has none.", "A U can give moments to a compound with one d electron that really has none, as it does the metal SrVO₃, and VO₂, whose ions really pair."], "caution": "The crystal's structure or ground state is in some doubt; see the notes after the results.", "structure": {"cell": {"a": 12.028, "b": 7.513, "c": 5.944, "beta": 102.71}, "sites": [["Cs", "4i", 0.3302, 0, 0.6609], ["V", "2a", 0, 0, 0], ["Br", "8j", 0.0945, 0.2384, 0.8101], ["F", "4i", 0.119, 0, 0.239]], "relaxed_in": "r²SCAN+U+rVV10 (U = 1 eV on V)", "starting_structure": "a calculated one from the Alexandria database"}, "ground_state": {"method": "r²SCAN+U+rVV10", "program": "dft", "energy_above_hull_meV_per_atom": 32, "magnetic_order": "antiferromagnetic", "kind_of_order_is_decided_in_this_method": false}, "notes_on_the_results": {"notes": ["The anisotropy is not settled, since second variation couldn't be solved, and self-consistent runs alone aren't made for an order of so low a symmetry. The finest k-mesh has 24 points, with a smearing of 0.05 eV.", "The remaining notes are on the crystal's structure and ground state.", "The magnetic order is undecided, since the lowest states are too close to rank with confidence."]}, "run_times": {"this_calculation": ["r²SCAN single point with force-theorem magnetic anisotropy, stopped by an error (18 atoms, 24 k-points, spin-polarised): 68 s on 16 vCPUs (Intel Xeon).", "r²SCAN single point (18 atoms, 24 k-points, spin-polarised): 19 s on 16 vCPUs (Intel Xeon).", "pymatgen, Ewald sums of magnetic dipoles: 2 s on 4 vCPUs (AMD EPYC).", "Together these used 23 vCPU-minutes."]}}